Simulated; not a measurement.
{"material": "amorphous C₅₇H₄₃ at 1.825 g/cm³", "nominal_atomic_percent": {"C": 57.0, "H": 43.0}, "how_its_cells_were_made": "Learned potentials (NEPs) cooled 6 melts of about 144 atoms (starting temperature 4000 K) at 8.8 to 140 K/ps, at the stated density. Of several coolings of each, the amorphous one of lowest energy was annealed by the learned potential PET-MAD. The amorphous ones were 5 from NEP89. VASP, in r²SCAN+rVV10 without spin, then relaxed each glass's atoms at 0 K. Springs hindered gas molecules from forming while it was hot. The density is an input. So fast a quench leaves far more dangling bonds than a real film has, and the composition may really crystallise or unmix.", "remarks": ["Some of these results are doubtful; see the notes after them."], "cell": "Number 4 of 5. One cell's values scatter about the glass's.", "atoms_in_the_cell": {"C": 82, "H": 62}, "structure": {"method": "A learned potential's quench, last relaxed in r²SCAN+rVV10 by our DFT code.", "cubic_cell_side_angstrom": 9.841, "positions_angstrom": {"C": [[6.26, 8.67, 3.41], [9.25, 1.08, 5.52], [6.79, 5.03, 7.97], [3.38, 2.94, 2.37], [8.46, 8.28, 2.15], [7.09, 1.69, 7.42], [5.6, 0.58, 9.13], [2.69, 6.79, 2.35], [8.57, 5.33, 0.56], [4.46, 5.53, 3.52], [5.36, 5.76, 2.48], [7.86, 5.92, 5.77], [1.58, 9.38, 8.92], [0.95, 5.42, 6.46], [8.81, 6.78, 5.04], [8.61, 3.89, 3.59], [2.66, 3.85, 9.27], [5.98, 2.02, 4.05], [1.2, 0.85, 8.94], [4.83, 8.95, 3.44], [9.36, 2.56, 8.02], [3.61, 6.98, 1.25], [0.1, 1.04, 4.21], [9.55, 4.93, 1.62], [4.16, 7.93, 5.71], [1.42, 7.5, 2.39], [9.18, 8.53, 3.45], [4.94, 6.43, 1.34], [6.07, 6.42, 0.35], [7.11, 5.37, 0.91], [4.69, 8.67, 6.95], [1.72, 2.24, 6.95], [7.03, 5.18, 4.98], [0.81, 2.67, 2.42], [1.18, 5.75, 5.1], [0.62, 1.48, 7.68], [3.11, 5.98, 3.41], [0.71, 1.46, 1.49], [6.01, 0.79, 7.71], [7.4, 4.82, 3.52], [9.65, 0.11, 3.28], [9.34, 3.57, 2.29], [6.69, 5.18, 2.39], [8.79, 8.77, 9.67], [3.2, 7.82, 0.2], [0.07, 0.33, 1.88], [8.98, 7.7, 8.89], [5.56, 9.84, 6.72], [9.83, 0.43, 6.78], [6.25, 5.14, 9.46], [3.22, 4.84, 6.78], [1.58, 8.67, 7.64], [0.22, 6.62, 4.51], [7.99, 2.06, 8.34], [5.61, 4.69, 7.03], [7.64, 1.97, 9.78], [8.34, 7.2, 7.69], [1.04, 8.25, 1.23], [1.82, 5.01, 8.78], [9.5, 8.89, 1.15], [7.1, 8.99, 2.18], [1.0, 2.18, 3.83], [1.36, 1.75, 0.25], [2.98, 1.51, 6.58], [4.65, 4.89, 4.77], [2.41, 5.52, 4.54], [2.04, 3.38, 1.83], [1.97, 5.1, 7.31], [3.97, 8.7, 4.45], [3.32, 4.69, 5.34], [1.98, 8.51, 0.21], [4.31, 9.69, 2.26], [4.31, 4.48, 7.56], [8.33, 8.14, 4.64], [6.21, 1.61, 0.23], [0.91, 9.12, 6.58], [0.51, 7.56, 3.48], [7.62, 6.14, 7.25], [6.89, 8.24, 4.5], [3.9, 3.74, 8.75], [5.76, 4.83, 5.6], [2.02, 2.95, 0.39]], "H": [[3.44, 1.87, 2.31], [8.64, 2.98, 1.71], [0.78, 4.92, 9.05], [8.87, 6.31, 0.23], [8.25, 2.98, 4.07], [2.03, 1.81, 3.96], [0.09, 7.18, 9.04], [3.22, 9.77, 2.28], [3.9, 8.01, 9.24], [8.31, 7.22, 1.97], [7.92, 9.39, 9.51], [0.89, 3.02, 4.51], [4.82, 7.08, 5.52], [5.87, 9.4, 9.43], [9.31, 4.33, 4.3], [3.76, 2.2, 6.28], [3.03, 3.63, 5.16], [6.27, 2.61, 4.9], [9.58, 5.68, 2.4], [7.26, 1.89, 6.38], [1.99, 4.46, 1.95], [7.46, 4.16, 7.96], [6.7, 1.22, 3.9], [6.42, 7.32, 9.7], [0.98, 8.61, 5.63], [7.29, 0.23, 2.16], [4.75, 0.84, 2.25], [8.97, 0.03, 7.34], [5.63, 2.53, 0.21], [2.0, 3.02, 7.63], [8.35, 1.35, 0.48], [3.54, 3.23, 3.4], [9.09, 2.13, 5.73], [9.33, 3.26, 7.17], [8.58, 8.78, 5.49], [5.21, 7.94, 7.59], [2.94, 9.03, 4.27], [2.14, 7.74, 7.6], [6.53, 8.75, 1.29], [8.7, 4.68, 9.54], [3.2, 7.48, 5.98], [4.5, 0.6, 9.21], [8.25, 0.68, 5.36], [5.95, 2.66, 3.17], [7.79, 2.98, 0.32], [5.87, 0.21, 5.71], [9.81, 5.59, 6.88], [3.83, 9.0, 7.55], [1.27, 2.75, 6.11], [4.49, 2.88, 9.0], [2.86, 0.78, 5.78], [4.18, 3.38, 1.78], [0.67, 5.01, 1.13], [5.0, 1.59, 4.24], [2.21, 5.93, 9.24], [3.36, 0.99, 7.45], [9.74, 3.14, 8.86], [4.6, 9.23, 1.33], [6.35, 8.02, 5.41], [6.13, 1.28, 1.26], [8.89, 7.64, 6.86], [5.44, 4.46, 9.62]]}}, "density": {"method": "It's an input.", "g_per_cm3": 1.82}, "pressure": {"method": "The static pressure at that density, in r²SCAN+rVV10 by our DFT code.", "known_error": "It was within 1.5 GPa of VASP's in 19 films. It depends on the quench, and isn't a prediction of a deposited film's stress.", "gpa": 5.4}, "thermal_conductivity": {"method": "Calculated by the harmonic theory of Allen and Feldman, in r²SCAN+rVV10 without spin, by our plane-wave PAW DFT code. That relaxed the cell's atoms again at its volume, to 0.003 eV/Å, and found its force constants by perturbation theory, at 500 eV and the k-point (¼, ¼, ¼). They were interpolated to 4×4×4 wavevectors. The long-ranged forces of the Born charges are left out in this cell, where the filled and empty levels at that k-point, which may be a defect's, lie within 0.5 eV, and the levels there are smeared by 0.05 eV. A mode's diffusivity sums its couplings to the others by the heat flux, and we gave that sum's delta function a Gaussian's standard deviation of 2.5 meV, which is four spacings of the lower half of the modes. The modes have Bose–Einstein statistics, and the structure is frozen at every temperature. Anharmonicity, the long free paths of sound waves, any electrons' heat and a film's interfaces are left out.", "known_error": "It failed its check, and can read far too low. For 17 films of silicon nitride, silicon and carbon at room temperature, it gave a median 0.7 of the measured value, and 0.4 to 1.0 for eight in ten. It told them apart no better than one constant does. Hydrogenated silicon came out at a third of the measured value, and a bulk diamond-like carbon at under a tenth. Three carbon films read 0.8 to 1.5 at room temperature, and 0.4 to 0.9 at 100 K.", "at_300_k_w_per_m_k": 1.04, "along_x_y_and_z_at_300_k_w_per_m_k": [1.05, 0.725, 1.36], "by_temperature_w_per_m_k": {"100 K": 0.369, "150 K": 0.585, "200 K": 0.768, "250 K": 0.92, "300 K": 1.04, "400 K": 1.23, "500 K": 1.35, "600 K": 1.44}}, "notes_on_the_results": {"remarks": ["1 of the 6 melts ended with crystallites or stacked layers, and is left out.", "The cells together hold free molecules, which a real film might lose: 1 CH4."]}, "run_times": ["r²SCAN+rVV10 relaxation, perturbation theory and Allen–Feldman sums in our DFT code (144 atoms): 616 s on 16 vCPUs (AMD EPYC)."]}